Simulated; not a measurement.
{"fragment": "Al(CH3)2", "formula": "AlC2H6", "face": "Cu(111)", "about": "Part of a network of reactions for the thermal atomic layer deposition of Cu on itself. The slab was cut from the crystal at rev-vdW-DF2's lattice (a = 3.608 Å), and is 6.2 Å thick, with its lowest 50% of atoms held. In rev-vdW-DF2's tests of this slab with Cl, CO and an adatom, a finer k-mesh than the energies' moved an energy of adsorption by up to 0.02 eV (1.4%), a wider cell (where the site was the same) by 0.03 eV (2.2%), and more held layers by 0.04 eV (3.0%), where the percentages are of those energies' mean size.", "method": "Plane-wave PAW DFT. rev-vdW-DF2 made the structures and vibrations, from starts that learned potentials proposed, and r²SCAN+rVV10, optB88-vdW and RPBE are single points on those structures. optB88-vdW is close kin to rev-vdW-DF2, so their agreement shows little, and RPBE has no dispersion, so it binds large fragments too weakly. A star marks what is adsorbed. Each fragment is alone in its cell on a clean face, where a film that grows is crowded and rough. Energies are electronic, with no zero-point energy unless they say so. The slab is Cu64, with its lowest 32 atoms held, in a cell of 0.90 nm² by 22.5 Å, with a dipole correction. Its k-mesh is 2×2 shifted for structures and 4×4 shifted for energies, which are extrapolated from a Gaussian smearing of 0.2 eV. Each energy had a search for lower electronic states. rev-vdW-DF2's also tested for a magnet, and the other methods have spin only where it found one. Free molecules and solids were relaxed in rev-vdW-DF2 too, in cells and meshes of their own, and each method has one cutoff for them and the slab. Atoms count as bonded within 1.22 times the sum of their covalent radii plus 0.1 Å, and hollows of different stacking aren't told apart. Wavenumbers are with the slab held still, so by the reduced mass the stretch of a bond to one of its atoms is too low, by up to about half where that atom is much the lighter.", "search": "The learned potential PET-MAD relaxed 112 starts, which were made by docking it at random sites. It then tried 64 changes to the lowest. Another learned potential relaxed 144 more starts. DFT relaxed 6 of the proposed structures.", "known_errors": ["Against 9 binding energies of H, O and small molecules on Ru, Rh and Ir, derived from measurements, the mean absolute error was 0.33 eV (29% of the mean size) in rev-vdW-DF2, 0.49 (43%) in r²SCAN+rVV10, 0.33 (29%) in optB88-vdW and 0.29 (25%) in RPBE. In rev-vdW-DF2, all of them were too strong. RPBE's error is mostly that of NH₃ and two alkanes, which it binds too weakly or not at all. In rev-vdW-DF2, 7 differences between them of over 0.2 eV (0.61 on average) were 25% off, and 100% had the right sign. So rev-vdW-DF2 missed our pass mark (0.2 eV and 25%, with differences under 50% off and 85% right in sign). Trends between faces are barely tested. No measured case had a halogen, a precursor or a large ligand, or was on Mo or a compound.", "In all 26 whole reactions that were checked against tabulated enthalpies (of metal halides, carbonyls and RuO₄), all four methods put the way from the gaseous precursor to the film too far uphill, by a mean 1.6 to 1.9 eV a molecule (47% to 57% of the mean size). Their spread doesn't show this error, and how it's shared among the steps is unknown.", "A random 75 early fragments were searched again, about three times as hard and from another seed. In rev-vdW-DF2 that found a state over 0.1 eV lower (3% of a mean formation energy) in 6 of them, by at most 0.8 eV. The larger ones among them had had about 50 to 65 starts on PET-MAD, where later ones have 112."], "formation_energy_eV": {"reaction": "Al(solid) + 2 CH4(g) → Al(CH3)2* + H2(g)", "rev-vdW-DF2": 0.46, "r²SCAN+rVV10": 0.41, "optB88-vdW": 0.27, "RPBE": 1.1, "range": "0.83 eV, 148% of their mean size (0.19 eV without RPBE)", "signs": "agree"}, "in_rev-vdW-DF2": {"bonded": "Al to 3 Cu", "bonds_to_the_slab_Å": {"Al1–Cu(s)": [2.58, 2.58, 2.65]}, "own_bonds_Å": {"Al1–C2": 1.98, "C2–H3": 1.1, "C2–H4": 1.1, "C2–H5": 1.1, "Al1–C6": 1.98, "C6–H7": 1.1, "C6–H8": 1.1, "C6–H9": 1.1}, "bader_charge_e": 0.52, "bader_charges_e": {"Al1": 1.93, "C2": -0.7, "H3": 0.0, "H4": -0.01, "H5": 0.0, "C6": -0.71, "H7": -0.0, "H8": 0.0, "H9": 0.0}, "work_function_eV": {"clean": 5.02, "with_it": 4.8}, "d_band_centre_of_the_bonded_atoms_when_clean_eV": -2.44, "largest_move_of_a_slab_atom_Å": 0.04, "wavenumbers_cm-1": "14 32 42 43 74 85 135 139 207 551 560 562 608 637 715 1149 1159 1370 1380 1382 1396 2907 2910 2979 2985 3002 3003", "structure_Å": "Al1 0.00 0.00 2.16; C2 -1.42 0.77 3.30; H3 -1.91 -0.05 3.86; H4 -2.21 1.32 2.76; H5 -0.97 1.45 4.03; C6 1.49 -0.83 3.18; H7 2.30 -1.29 2.61; H8 1.05 -1.60 3.84; H9 1.93 -0.04 3.82; Cu(s) 1.35 -0.78 0.03; Cu(s) 0.10 1.41 0.01; Cu(s) -1.17 -0.80 0.01"}, "run_times": ["a search for a fragment's poses with the learned potential PET-MAD (73 atoms): 841 s on 16 vCPUs (Intel Xeon).", "relaxations with a learned potential, and not DFT (73 atoms): 15 s on one shared H100.", "rev-vdW-DF2 relaxation of a slab, 7 runs (64 to 73 atoms): 33 to 361 s each on 16 vCPUs (AMD EPYC, Intel Xeon).", "rev-vdW-DF2 single point on a slab, with a search for lower electronic states, 3 runs (64 to 73 atoms): 61 to 339 s each on 16 vCPUs (AMD EPYC, Intel Xeon).", "r²SCAN+rVV10 single point on a slab, with a search for lower electronic states, 2 runs (64 to 73 atoms): 156 to 223 s each on 16 vCPUs (AMD EPYC).", "optB88-vdW single point on a slab, with a search for lower electronic states, 2 runs (64 to 73 atoms): 51 to 53 s each on 16 vCPUs (AMD EPYC).", "RPBE single point on a slab, with a search for lower electronic states, 2 runs (64 to 73 atoms): 42 to 124 s each on 16 vCPUs (AMD EPYC, Intel Xeon).", "rev-vdW-DF2 force constants of an adsorbate by finite differences in the DFT code, 2 runs (73 atoms): 489 to 554 s each on 16 vCPUs (AMD EPYC)."]}